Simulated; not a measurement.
{"formula": "MnTiO3", "space_group": "R-3", "property": "relaxed structure and ground state", "method": {"name": "r²SCAN", "program": "dft", "in_general": "The crystal is relaxed with density functional theory in a plane-wave PAW code, using r²SCAN, a meta-GGA functional, with spin. DFT starts from a learned potential's guess (PET-MAD or PET-OMat) where that lies near the starting structure, and from the starting structure too where the guess goes far. A few collinear magnetic orders are tried wherever a moment survives, and the relaxation keeps the starting symmetry unless such an order lowers it. All this is at 0 K, for perfectly ordered crystals, without zero-point energy, spin–orbit coupling, a Hubbard U or long-range dispersion forces."}, "structure": {"cell": {"a": 5.117, "c": 14.211}, "sites": [["Mn", "6c", 0, 0, 0.1421], ["Ti", "6c", 0, 0, 0.3532], ["O", "18f", 0.0151, 0.3747, 0.922]], "relaxed_in": "r²SCAN", "starting_structure": "a measured one from the Crystallography Open Database", "before_relaxation": {"space_group": "R-3", "cell": {"a": 5.139, "c": 14.286}, "sites": [["Mn", "6c", 0, 0, 0.1398], ["Ti", "6c", 0, 0, 0.3522], ["O", "18f", 0.0133, 0.3759, 0.9241]]}}, "values": {"volume_Å3_per_atom": 10.74, "density_g_per_cm3": 4.66, "formation_energy_eV_per_atom": -2.827, "cohesive_energy_eV_per_atom": 6.11, "band_gap_eV": 1.91, "least_direct_gap_eV": 1.99, "magnetic_order": "antiferromagnetic", "net_spin_moment_μB_per_formula_unit": 0.0, "largest_atomic_spin_moment_μB": 4.05}, "measured": ["Measured at an unlisted temperature: a = 5.139 Å and c = 14.286 Å (Liferovich and Mitchell, Physics and Chemistry of Minerals, 2005; COD 9007384). The relaxed volume is 1.4% smaller. In the measured cell, the relaxed fractional coordinates put every atom within 0.04 Å of its measured place."], "notes_on_the_results": {"notes": ["Relaxed MnTiO₃: space group R-3, 10 atoms in the primitive cell, 10.74 Å³ per atom, 4.66 g/cm³", "Neighbours: Mn has 6 O (3 at 2.09 and 3 at 2.25 Å) [MnO₆ octahedron, angles 74 to 102°]. Ti has 6 O (3 at 1.88 and 3 at 2.09 Å) [TiO₆ octahedron, uneven bonds, angles 81 to 102°]. O has 2 Ti at 1.88 and 2.09 Å and 2 Mn at 2.09 and 2.25 Å. The shortest Mn–Ti distance is 3.00 Å, Ti–Ti 3.01 Å and Mn–Mn 3.04 Å.", "Formation energy: −2.827 eV per atom, from antiferromagnetic δ-Mn (space group Im-3m, lower in r²SCAN than its usual form), ω-Ti (space group P6/mmm, lower in r²SCAN than its usual form) and O₂ molecules.", "Cohesive energy: 6.11 eV per atom, from free atoms. The elements' own are Mn 3.23, Ti 4.68, O 2.84. The calculated values leave out spin–orbit coupling, which hardly changes the cohesive energy of this crystal. That estimate has only the changes in the elements' own cohesive energies.", "Magnetism: antiferromagnetic, with no net moment. Spins are opposed in all of the Mn–Mn pairs at 3.04 Å and in all at 4.04 Å. The spins form alternating (012) layers, 1.6 to 2.1 Å apart. The moments within atomic spheres, whose radii are about 0.4 of each atom's shortest bond and so grow with it, are Mn ±4.05 μB.", "This is the lowest state found from eight collinear starts. On the structure relaxed from parallel spins, rougher runs with fewer k-points give the states these energies in meV per Mn, by the share of Mn–Mn pairs that are opposed: this order (all at 3.06 Å and all at 3.97 Å), −44; all at 3.06 Å and none at 3.97 Å, −42; 2/3 at 3.06 Å and none at 3.97 Å, −34; 2/3 at 3.06 Å and all at 3.97 Å, −31; parallel, 0. With each relaxed and with the full k-points, this state lies 46 meV per Mn below parallel spins. The list leaves out further states, from −21 up.", "Band gap (r²SCAN): 1.91 eV, indirect, from a point near k = (0.42, −0.04, 0.78) to a point near k = (0.09, 0.4, 0.7). The least direct gap is 1.99 eV, at a point near k = (0.11, 0.39, 0.22). Here k is in the reciprocal axes of the conventional cell."]}, "run_times": {"this_calculation": ["r²SCAN single point, 9 runs (spin-polarised): from 5 s (10 atoms, 4×4×4 k-mesh, light settings) to 24 s (20 atoms, 32 k-points, light settings) on 4 vCPUs, summing to 1.8 min.", "r²SCAN single point, 2 runs (10 atoms, 432 k-points, spin-polarised): 9 to 15 s each on 16 vCPUs.", "r²SCAN relaxation, 2 runs (10 atoms, 98 k-points, spin-polarised): 24 s (7 steps) and 38 s (8 steps) on 16 vCPUs (Intel Xeon).", "r²SCAN single point with band energies, 3 runs (10 atoms, 432 k-points, spin-polarised): from 13 s (bands at 30 k-points) to 27 s (bands at 60 k-points) on 16 vCPUs, summing to 61 s.", "Together these used 46 vCPU-minutes."]}}